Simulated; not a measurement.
{"formula": "Ba(H2PO2)2", "space_group": "Ccce", "property": "spin–orbit splittings at the band edges", "method": {"name": "r²SCAN with spin–orbit coupling", "program": "dft", "known_error": "In our tests on 11 semiconductors with no atom heavier than tellurium, r²SCAN's split-off energies were typically 5% under the measured ones (in Carrier and Wei, arXiv:cond-mat/0403409), while its gaps are usually too narrow, and its spin splittings have had only one test against measurement (Sakano et al., arXiv:1205.3005)."}, "notes": ["The bands, and so the gap, were made self-consistent with spin–orbit coupling, with no atom moved.", "The crystal has an inversion, which with time reversal keeps every level twofold, so no band's spins are split.", "Coordinates of k are in the reciprocal axes of the conventional cell.", "The remaining notes are on the crystal's structure and ground state.", "The gap in r²SCAN+rVV10 is typically 20 to 30% too narrow, by our tests."], "structure": {"origin_choice": 2, "cell": {"a": 6.259, "b": 15.062, "c": 6.125}, "sites": [["Ba", "4a", 0, 0.25, 0.25], ["H", "16i", 0.1208, 0.0436, 0.6195], ["P", "8f", 0, 0.6021, 0.25], ["O", "16i", 0.1497, 0.1543, 0.896]], "relaxed_in": "r²SCAN+rVV10", "starting_structure": "a measured one from the Crystallography Open Database"}, "values": {"r²SCAN_gap_without_the_coupling_eV": 5.57, "r²SCAN_gap_with_the_coupling_eV": 5.57, "valence_top_at": "near k = (0, 0, 0.17)", "conduction_bottom_at": "zone-boundary point k = (0, 1, 0)", "valence_spin_splitting_meV": 0, "valence_spin_splitting_coefficient_α_eV_Å": 0, "conduction_spin_splitting_meV": 0, "conduction_spin_splitting_coefficient_α_eV_Å": 0}, "ground_state": {"method": "r²SCAN+rVV10", "program": "dft", "energy_above_hull_meV_per_atom": 53, "magnetic_order": "none"}, "notes_on_the_results": {"notes": ["Without the coupling, neither edge is a threefold level that lies clear of the other bands, so no split-off energy is given."]}, "run_times": {"this_property": ["r²SCAN single point, 2 runs (22 atoms): 8 s (36 k-points) and 17 s (144 k-points) on 4 vCPUs (AMD EPYC).", "r²SCAN single point with band energies (22 atoms, 36 k-points, bands at 63 k-points): 9 s on 16 vCPUs (AMD EPYC).", "r²SCAN single point with band energies (22 atoms, 36 k-points, bands at 11 k-points): 10 s on 4 vCPUs (AMD EPYC).", "r²SCAN+SOC single point with band energies (22 atoms, 36 k-points, with a search for the band edges over many further k-points): 15 s on 16 vCPUs (AMD EPYC).", "Together these used 8.7 vCPU-minutes."]}}